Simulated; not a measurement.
{"formula": "H3BO3", "space_group": "P-1", "property": "spin–orbit splittings at the band edges", "method": {"name": "r²SCAN with spin–orbit coupling", "program": "dft", "known_error": "In our tests on 11 semiconductors with no atom heavier than tellurium, r²SCAN's split-off energies were typically 5% under the measured ones (in Carrier and Wei, arXiv:cond-mat/0403409), while its gaps are usually too narrow, and its spin splittings have had only one test against measurement (Sakano et al., arXiv:1205.3005)."}, "notes": ["The bands, and so the gap, were made self-consistent with spin–orbit coupling, with no atom moved.", "The crystal has an inversion, which with time reversal keeps every level twofold, so no band's spins are split.", "Coordinates of k are in the reciprocal axes of the conventional cell.", "The remaining notes are on the crystal's structure and ground state.", "In a crystal of molecules, the gap in r²SCAN+rVV10 was typically 35 to 45% narrower than by G₀W₀ in our tests."], "values": {"r²SCAN_gap_without_the_coupling_eV": 6.97, "r²SCAN_gap_with_the_coupling_eV": 6.97, "valence_top_at": "near k = (0.04, 0.17, −0.42)", "conduction_bottom_at": "Γ", "valence_spin_splitting_meV": 0, "valence_spin_splitting_coefficient_α_eV_Å": 0, "conduction_spin_splitting_meV": 0, "conduction_spin_splitting_coefficient_α_eV_Å": 0}, "structure": {"cell": {"a": 6.037, "b": 6.93, "c": 6.956, "alpha": 119.68, "beta": 92.17, "gamma": 102.5}, "sites": [["H", "2i", 0.2345, 0.2669, 0.0206], ["H", "2i", 0.239, 0.0511, 0.4549], ["H", "2i", 0.2536, 0.693, 0.1641], ["H", "2i", 0.2544, 0.9111, 0.7308], ["H", "2i", 0.2573, 0.3457, 0.3848], ["H", "2i", 0.2596, 0.622, 0.8051], ["B", "2i", 0.2327, 0.3103, 0.7593], ["B", "2i", 0.2669, 0.6535, 0.4288], ["O", "2i", 0.2204, 0.1783, 0.8554], ["O", "2i", 0.2354, 0.2142, 0.5339], ["O", "2i", 0.2455, 0.5399, 0.8885], ["O", "2i", 0.2603, 0.7804, 0.3288], ["O", "2i", 0.2712, 0.7524, 0.655], ["O", "2i", 0.2658, 0.4269, 0.301]], "relaxed_in": "r²SCAN+rVV10", "starting_structure": "a calculated one from the Materials Project"}, "ground_state": {"method": "r²SCAN+rVV10", "program": "dft", "energy_above_hull_meV_per_atom": 0, "magnetic_order": "none"}, "notes_on_the_results": {"notes": ["Without the coupling, neither edge is a threefold level that lies clear of the other bands, so no split-off energy is given."]}, "run_times": {"this_property": ["r²SCAN single point, 2 runs (28 atoms): 3 s (48 k-points) and 10 s (180 k-points) on 16 vCPUs (AMD EPYC).", "r²SCAN single point with band energies, 2 runs (28 atoms, 48 k-points): 6 s (bands at 143 k-points) and 6 s (bands at 53 k-points) on 16 vCPUs (AMD EPYC).", "r²SCAN+SOC single point with band energies (28 atoms, 48 k-points, with a search for the band edges over many further k-points): 13 s on 16 vCPUs (AMD EPYC).", "Together these used 10 vCPU-minutes."]}}